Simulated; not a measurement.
{"series": "H-MoSeTe (Se–Mo–Te from the bottom) on one layer, antiparallel, on a common lattice", "what_changes": "the lower layer", "about": "These values are gathered from the members' own records, and the series may have further members that aren't given here. A pair of members is compared in the methods that have both. The methods disagree on it if two put it in opposite orders, each by more than any stated margin, and it's otherwise too close to tell if one is within that margin. Signs are counted likewise. A percentage is null where the mean size is within the margin. Agreement between methods doesn't show that they're right.", "quantities": [{"quantity": "the barrier to sliding out of the lower hollow, in meV per cell"}, {"quantity": "the binding energy, in meV/Å²"}, {"quantity": "the spacing in the lower hollow, in Å", "methods_and_checks": ["Plane-wave PAW DFT in VASP, for free-standing layers with static nuclei, each in its method's own structure. Any values in HSE06 or the RPA are instead single points on the r²SCAN+rVV10 structures. Each layer's type of structure is assumed, and it may never have been made in that form. r²SCAN+rVV10's steps are 10% off measured ones in bilayers and 20% in thicker stacks, for BN and dichalcogenides. It puts MoS₂'s above those of WS₂, MoSe₂ and WSe₂, where the one study of all four puts it lowest. Barriers, binding energies and gaps weren't checked against measurements, and the one wall's width that was is 51% too large. "], "members": [{"member": "H-MoSeTe (Se–Mo–Te from the bottom)", "r²SCAN+rVV10": 3.387, "LDA": 3.154}, {"member": "H-MoSeTe (Te–Mo–Se from the bottom)", "r²SCAN+rVV10": 3.211, "LDA": 3.012}], "agreement": {"margin": 0.005, "all methods": {"on_each_member's_sign": {"agree": 2, "disagree": 0}, "on_each_pair's_order": {"agree": 1, "disagree": 0}}, "LDA against r²SCAN+rVV10": {"on_each_member's_sign": {"agree": 2, "disagree": 0}, "on_each_pair's_order": {"agree": 1, "disagree": 0}, "mean_difference": -0.216, "mean_absolute_difference_as_percent_of_the_mean_size": 6.5, "mean_absolute_difference_in_changes_between_members_as_percent_of_their_mean_size": 19.3}}}, {"quantity": "the gap in the hollow that is lower in r²SCAN+rVV10, in eV", "methods_and_checks": ["Plane-wave PAW DFT in VASP, for free-standing layers with static nuclei, each in its method's own structure. Any values in HSE06 or the RPA are instead single points on the r²SCAN+rVV10 structures. Each layer's type of structure is assumed, and it may never have been made in that form. r²SCAN+rVV10's steps are 10% off measured ones in bilayers and 20% in thicker stacks, for BN and dichalcogenides. It puts MoS₂'s above those of WS₂, MoSe₂ and WSe₂, where the one study of all four puts it lowest. Barriers, binding energies and gaps weren't checked against measurements, and the one wall's width that was is 51% too large. "], "members": [{"member": "H-MoSeTe (Se–Mo–Te from the bottom)", "r²SCAN+rVV10": 0.747, "LDA": 0.777, "HSE06": 1.027}, {"member": "H-MoSeTe (Te–Mo–Se from the bottom)", "r²SCAN+rVV10": 0.827, "LDA": 0.539, "HSE06": 1.189}], "agreement": {"margin": 0.02, "all methods": {"on_each_member's_sign": {"agree": 2, "disagree": 0}, "on_each_pair's_order": {"agree": 0, "disagree": 1}}, "LDA against r²SCAN+rVV10": {"on_each_member's_sign": {"agree": 2, "disagree": 0}, "on_each_pair's_order": {"agree": 0, "disagree": 1}, "mean_difference": -0.129, "mean_absolute_difference_as_percent_of_the_mean_size": 20.2, "mean_absolute_difference_in_changes_between_members_as_percent_of_their_mean_size": 397.5}, "HSE06 against r²SCAN+rVV10": {"on_each_member's_sign": {"agree": 2, "disagree": 0}, "on_each_pair's_order": {"agree": 1, "disagree": 0}, "mean_difference": 0.321, "mean_absolute_difference_as_percent_of_the_mean_size": 40.8, "mean_absolute_difference_in_changes_between_members_as_percent_of_their_mean_size": 102.5}}}]}